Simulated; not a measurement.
{"material": "amorphous B₀.₆Hf₀.₄O₁.₀₃N₀.₄₄ on 4H-SiC", "family": "amorphous insulators on GaN and silicon carbide", "design": {"channel": "4H-SiC", "host": "B", "guest": "Hf", "share": 0.4, "nitrogen": 0.3}, "what": "one cell of amorphous B₀.₆Hf₀.₄O₁.₀₃N₀.₄₄", "formula": "Hf20B30N22O52", "method": "Quenched from the melt with the learned potential PET-MAD, which also gave the vibrations, and relaxed with its cell in r²SCAN (our DFT code). The gap with vibrations is from one snapshot, so its difference from the gap at rest is noisy. A gap is at Γ. It passes over one filled level for every 20 anions, and up to as many empty ones that are spread over fewer than ten atoms. The optical permittivity is from r²SCAN in VASP.", "check_against_measurements": {"summary": "Barriers for holes were compared with 18 photoemission values from three groups, mostly of simple oxides on GaN. A change of insulator within one group's values was 0.63 eV off, against 1.03 eV for predicting no change, but among the metal oxides alone it was hardly better than predicting no change. Barriers for electrons failed the same check (1.6 eV off, no better than no change), and oxynitrides, the interface's own dipole and the other properties are unchecked.", "properties": {"barrier for holes": {"bar": "missed, with an error in a change of 0.63 eV, where 0.5 was allowed and predicting no change gives 1.03", "least_change_taken_as_resolved": "0.65 eV"}}, "failed": {"barrier for electrons": "an error in a change of 1.63 eV, against a bar of 0.50 and 1.60 for predicting no change"}}, "known_limit": "Against 12 measured cases on GaN and SiC, ten of this method's conduction edges were within about 0.8 eV, as often high as low. MgO's was about 3 eV too low, and that of an oxide of Al and Ti 1.5 eV too high. So a change in the barrier for electrons between insulators was no better than predicting none.", "caveats": ["By our own rule, a cell is partly crystallised if its cations' strongest Bragg peak is over half a perfect crystal's. Glassy ones have 0.15 to 0.4 of it, and some lie between.", "The hybrid's gaps of these glasses can miss those of real films by about 2 eV either way. Silica's is 9.9 eV against a measured 8.9 (Afanas'ev and Stesmans, 2000), and MgO's barriers on GaN are 2.3 eV for holes and 0.1 for electrons, against a measured 1.2 and 2.8 (Supardan and colleagues, 2019)."], "quench_ps": 14.1, "partly_crystallised": false, "density_g_cm3": 5.358, "optical_permittivity_zz": 3.428, "gap_ev": {"r2scan": 3.935, "hse06": 4.919, "dielectric_dependent_pbe0": 6.052, "dielectric_dependent_pbe0_with_vibrations": 5.629}, "cations": {"B": {"anions_around": 2.967, "median_bond_angstrom": 1.411}, "Hf": {"anions_around": 6.05, "median_bond_angstrom": 2.123}}, "largest_force_left_ev_angstrom": 0.029, "structure_from_learned_potential": {"lattice_angstrom": [[11.608, 0.0, 0.0], [0.0, 11.608, 0.0], [0.0, 0.0, 11.608]], "sites_fractional": [["O", 0.739, 0.5907, 0.1541], ["O", 0.5886, 0.4401, 0.7711], ["Hf", 0.0993, 0.2879, 0.6426], ["N", 0.8588, 0.406, 0.1582], ["B", 0.6718, 0.4809, 0.6998], ["O", 0.1705, 0.6967, 0.3034], ["O", 0.6481, 0.8162, 0.1063], ["B", 0.7334, 0.997, 0.6643], ["B", 0.9612, 0.1133, 0.0751], ["O", 0.9893, 0.1787, 0.5895], ["O", 0.3428, 0.1609, 0.4486], ["O", 0.8372, 0.8165, 0.1886], ["Hf", 0.9111, 0.2367, 0.4475], ["B", 0.0942, 0.0149, 0.946], ["O", 0.7188, 0.5873, 0.7217], ["B", 0.1581, 0.716, 0.621], ["O", 0.4418, 0.8239, 0.4948], ["Hf", 0.7745, 0.6266, 0.5571], ["O", 0.7605, 0.2184, 0.5264], ["B", 0.3149, 0.2354, 0.6465], ["N", 0.8645, 0.7384, 0.6569], ["O", 0.0236, 0.9202, 0.2649], ["O", 0.1653, 0.7479, 0.5037], ["B", 0.9677, 0.7985, 0.6304], ["O", 0.6413, 0.8132, 0.766], ["O", 0.6507, 0.1278, 0.0946], ["B", 0.9833, 0.4674, 0.5383], ["O", 0.4294, 0.2361, 0.6695], ["N", 0.9798, 0.0273, 0.9852], ["N", 0.8502, 0.157, 0.0963], ["O", 0.4865, 0.3023, 0.9708], ["B", 0.4699, 0.1988, 0.9176], ["B", 0.4898, 0.8964, 0.4111], ["O", 0.3208, 0.4929, 0.7894], ["O", 0.2596, 0.2087, 0.1489], ["O", 0.9617, 0.8757, 0.5366], ["B", 0.4935, 0.2841, 0.5807], ["Hf", 0.6578, 0.358, 0.4428], ["O", 0.7527, 0.2248, 0.835], ["N", 0.4196, 0.5617, 0.4192], ["B", 0.7518, 0.8656, 0.108], ["O", 0.184, 0.084, 0.9911], ["Hf", 0.7819, 0.7324, 0.8153], ["Hf", 0.1571, 0.5033, 0.2733], ["N", 0.5554, 0.1322, 0.8615], ["O", 0.1918, 0.5521, 0.4424], ["Hf", 0.6748, 0.0836, 0.4443], ["O", 0.005, 0.4609, 0.656], ["Hf", 0.3002, 0.0266, 0.8301], ["O", 0.5429, 0.8388, 0.3236], ["B", 0.1788, 0.6706, 0.42], ["O", 0.1501, 0.1942, 0.322], ["B", 0.4563, 0.1252, 0.4541], ["B", 0.8862, 0.9455, 0.9649], ["O", 0.9232, 0.62, 0.889], ["O", 0.3618, 0.1583, 0.9091], ["N", 0.6918, 0.3653, 0.9956], ["N", 0.897, 0.8489, 0.8906], ["N", 0.2344, 0.6245, 0.6571], ["B", 0.0565, 0.1502, 0.2652], ["B", 0.6697, 0.1455, 0.8213], ["O", 0.2926, 0.5137, 0.1822], ["N", 0.8391, 0.9307, 0.3687], ["O", 0.7185, 0.1817, 0.3174], ["N", 0.7825, 0.9615, 0.036], ["B", 0.8618, 0.919, 0.4953], ["Hf", 0.5894, 0.6612, 0.0748], ["O", 0.6319, 0.7266, 0.5407], ["N", 0.7715, 0.9691, 0.5621], ["N", 0.6701, 0.0441, 0.746], ["Hf", 0.0467, 0.7615, 0.8741], ["Hf", 0.8162, 0.5126, 0.0134], ["O", 0.8116, 0.7174, 0.3667], ["B", 0.5412, 0.0341, 0.7809], ["B", 0.4006, 0.8012, 0.9463], ["B", 0.3001, 0.2749, 0.4446], ["N", 0.4484, 0.9656, 0.7429], ["O", 0.715, 0.4414, 0.5967], ["O", 0.5189, 0.6132, 0.2241], ["O", 0.9216, 0.5493, 0.4817], ["Hf", 0.0403, 0.7639, 0.1998], ["O", 0.0009, 0.4505, 0.0181], ["O", 0.0895, 0.3186, 0.8081], ["B", 0.2386, 0.2463, 0.2607], ["Hf", 0.5475, 0.6789, 0.3915], ["O", 0.4629, 0.6402, 0.6872], ["B", 0.5684, 0.3834, 0.9892], ["Hf", 0.4735, 0.5529, 0.8382], ["O", 0.4966, 0.3986, 0.5589], ["N", 0.5062, 0.0179, 0.4274], ["O", 0.5829, 0.3685, 0.2749], ["Hf", 0.7295, 0.2684, 0.1676], ["O", 0.3433, 0.8935, 0.9462], ["N", 0.2681, 0.3235, 0.5596], ["N", 0.061, 0.146, 0.1425], ["O", 0.6795, 0.5474, 0.4023], ["N", 0.0744, 0.7713, 0.6913], ["O", 0.0928, 0.7652, 0.0442], ["O", 0.6996, 0.6285, 0.9411], ["N", 0.9613, 0.1096, 0.3337], ["B", 0.7591, 0.3251, 0.8958], ["B", 0.755, 0.0793, 0.0726], ["B", 0.1725, 0.1484, 0.0926], ["N", 0.2973, 0.3334, 0.332], ["Hf", 0.4319, 0.4653, 0.2721], ["N", 0.4561, 0.7024, 0.9451], ["O", 0.8423, 0.4026, 0.8626], ["O", 0.8189, 0.3759, 0.3756], ["O", 0.0655, 0.3799, 0.2013], ["N", 0.5439, 0.2103, 0.4936], ["O", 0.5235, 0.4923, 0.006], ["O", 0.1343, 0.9428, 0.861], ["B", 0.2313, 0.5719, 0.7665], ["B", 0.9784, 0.4047, 0.1273], ["O", 0.0282, 0.372, 0.4812], ["O", 0.9896, 0.5983, 0.237], ["B", 0.8215, 0.8184, 0.3115], ["Hf", 0.342, 0.5108, 0.5631], ["B", 0.9442, 0.9891, 0.3185], ["Hf", 0.5143, 0.8003, 0.6582], ["Hf", 0.8309, 0.5356, 0.295], ["Hf", 0.0137, 0.4641, 0.8409], ["O", 0.2385, 0.1632, 0.6979], ["O", 0.1441, 0.5869, 0.8463]]}, "structure_after_r2scan": {"lattice_angstrom": [[12.049, 0.257, 0.105], [0.257, 11.342, 0.126], [0.105, 0.126, 11.425]], "sites_fractional": [["O", 0.7441, 0.5867, 0.1558], ["O", 0.5817, 0.4675, 0.7909], ["Hf", 0.0857, 0.2671, 0.6324], ["N", 0.8719, 0.4016, 0.16], ["B", 0.6534, 0.5106, 0.7107], ["O", 0.173, 0.6855, 0.292], ["O", 0.6671, 0.8315, 0.1389], ["B", 0.7143, 0.9619, 0.6726], ["B", 0.9657, 0.1125, 0.0742], ["O", 0.9684, 0.1686, 0.5963], ["O", 0.3503, 0.1569, 0.4264], ["O", 0.8564, 0.8122, 0.1916], ["Hf", 0.8906, 0.2217, 0.4494], ["B", 0.096, 0.0133, 0.9366], ["O", 0.6964, 0.62, 0.7223], ["B", 0.1624, 0.6958, 0.6172], ["O", 0.4287, 0.8341, 0.5155], ["Hf", 0.7633, 0.6358, 0.5494], ["O", 0.7427, 0.2427, 0.5411], ["B", 0.3, 0.2205, 0.6349], ["N", 0.8736, 0.7227, 0.6463], ["O", 0.0405, 0.918, 0.2545], ["O", 0.1693, 0.7319, 0.4975], ["B", 0.9734, 0.7869, 0.629], ["O", 0.6796, 0.8609, 0.7332], ["O", 0.6667, 0.1273, 0.1157], ["B", 0.9707, 0.4516, 0.5256], ["O", 0.4079, 0.2211, 0.6642], ["N", 0.986, 0.0264, 0.9815], ["N", 0.8576, 0.1554, 0.0999], ["O", 0.497, 0.3073, 0.9826], ["B", 0.4767, 0.2084, 0.9201], ["B", 0.4755, 0.9027, 0.4236], ["O", 0.3246, 0.5083, 0.8319], ["O", 0.2523, 0.2075, 0.1313], ["O", 0.9696, 0.8857, 0.5571], ["B", 0.4727, 0.2871, 0.5873], ["Hf", 0.6468, 0.3744, 0.4532], ["O", 0.7471, 0.229, 0.8144], ["N", 0.4156, 0.5475, 0.4043], ["B", 0.7698, 0.8688, 0.1182], ["O", 0.1771, 0.0927, 0.9736], ["Hf", 0.7979, 0.7349, 0.8106], ["Hf", 0.1777, 0.4914, 0.2527], ["N", 0.5569, 0.1492, 0.8478], ["O", 0.1814, 0.5338, 0.4317], ["Hf", 0.6669, 0.0937, 0.4857], ["O", 0.0076, 0.4504, 0.6393], ["Hf", 0.3071, 0.0376, 0.838], ["O", 0.5, 0.8408, 0.3259], ["B", 0.1749, 0.6567, 0.4096], ["O", 0.158, 0.1829, 0.3143], ["B", 0.4597, 0.1311, 0.4509], ["B", 0.8965, 0.947, 0.9611], ["O", 0.92, 0.6179, 0.8812], ["O", 0.3725, 0.1662, 0.9162], ["N", 0.7, 0.3628, 0.9929], ["N", 0.9056, 0.8527, 0.8805], ["N", 0.2428, 0.6039, 0.6575], ["B", 0.0635, 0.1452, 0.2644], ["B", 0.6621, 0.1601, 0.7918], ["O", 0.3077, 0.5134, 0.1573], ["N", 0.8714, 0.915, 0.3758], ["O", 0.7456, 0.151, 0.3428], ["N", 0.7959, 0.9603, 0.0356], ["B", 0.8706, 0.9183, 0.5054], ["Hf", 0.6097, 0.6836, 0.0879], ["O", 0.6204, 0.7369, 0.5351], ["N", 0.7762, 0.9658, 0.5666], ["N", 0.6478, 0.0692, 0.6995], ["Hf", 0.0543, 0.7612, 0.8687], ["Hf", 0.8171, 0.5052, 0.0091], ["O", 0.803, 0.7144, 0.3718], ["B", 0.5375, 0.0555, 0.766], ["B", 0.4037, 0.8168, 0.9778], ["B", 0.2934, 0.2668, 0.4265], ["N", 0.4517, 0.9761, 0.7521], ["O", 0.6903, 0.4641, 0.606], ["O", 0.5269, 0.6225, 0.2279], ["O", 0.8983, 0.5313, 0.4768], ["Hf", 0.0409, 0.7569, 0.1947], ["O", 0.9939, 0.4378, 0.0019], ["O", 0.0799, 0.3045, 0.798], ["B", 0.2357, 0.2407, 0.2458], ["Hf", 0.5296, 0.6782, 0.396], ["O", 0.4611, 0.6897, 0.7447], ["B", 0.5809, 0.3828, 0.0018], ["Hf", 0.4658, 0.57, 0.8734], ["O", 0.4692, 0.406, 0.593], ["N", 0.5139, 0.019, 0.4464], ["O", 0.5892, 0.3607, 0.2722], ["Hf", 0.743, 0.2628, 0.1935], ["O", 0.3418, 0.9091, 0.9672], ["N", 0.255, 0.307, 0.5439], ["N", 0.0618, 0.1463, 0.1384], ["O", 0.6714, 0.5525, 0.4012], ["N", 0.0764, 0.7477, 0.6867], ["O", 0.0963, 0.7447, 0.0385], ["O", 0.709, 0.6478, 0.9462], ["N", 0.9746, 0.1037, 0.338], ["B", 0.7591, 0.324, 0.885], ["B", 0.7668, 0.0799, 0.0792], ["B", 0.1666, 0.1513, 0.0806], ["N", 0.2875, 0.3325, 0.3139], ["Hf", 0.4481, 0.4699, 0.2406], ["N", 0.4658, 0.719, 0.9861], ["O", 0.8396, 0.4019, 0.8506], ["O", 0.7963, 0.3642, 0.3626], ["O", 0.0794, 0.3844, 0.1804], ["N", 0.5292, 0.2292, 0.4917], ["O", 0.5372, 0.4934, 0.038], ["O", 0.1402, 0.9332, 0.8593], ["B", 0.2352, 0.5624, 0.7778], ["B", 0.9847, 0.4, 0.118], ["O", 0.0077, 0.3517, 0.4658], ["O", 0.9867, 0.5966, 0.2445], ["B", 0.8366, 0.8141, 0.319], ["Hf", 0.322, 0.4892, 0.5394], ["B", 0.9631, 0.9811, 0.3203], ["Hf", 0.5181, 0.822, 0.6638], ["Hf", 0.8353, 0.5314, 0.2939], ["Hf", 0.0088, 0.4596, 0.8257], ["O", 0.2289, 0.1477, 0.6921], ["O", 0.1363, 0.5735, 0.8418]]}, "run_times": ["r²SCAN and HSE06 on the channel's crystal in our DFT code (8 atoms): 8 s on 16 vCPUs (Intel Xeon).", "melt, quench and vibrations of the glass with PET-MAD, 6 runs (124 atoms): 1,481 to 2,968 s each on 4 vCPUs (AMD EPYC, Intel Xeon).", "r²SCAN relaxation of the glass in our DFT code, 6 runs (124 atoms): 357 to 1,011 s each on 16 vCPUs (Intel Xeon).", "levels of the glass in our DFT code, once with HSE06 and twice with dielectric-dependent PBE0, 6 runs (124 atoms): 617 to 1,499 s each on 16 vCPUs (Intel Xeon).", "melt and quench of the insulator on the channel with PET-MAD, 10 runs (290 atoms): 651 to 3,764 s each on 16 vCPUs (AMD EPYC, Intel Xeon).", "r²SCAN relaxation of the stack in our DFT code, 10 runs (386 atoms): 271 to 754 s each on 16 vCPUs (Intel Xeon)."]}